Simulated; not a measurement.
{"formula": "ScAl3N4", "space_group": "Cm", "property": "surface energy and band edges", "of": {"face": "(0 1 0)", "termination": "ScAl3N4, with ScAl3N4 at 1.60 Å beneath it as cut"}, "method": {"name": "r²SCAN on a slab, with HSE06 for the band edges that are marked so", "program": "dft", "known_error": "In our tests on ten faces, ionisation energies were on average 0.4 eV off in HSE06 and 0.8 in r²SCAN, and up to 1.1 and 1.7 too low (MgO), and seven faces' affinities 0.3 and 0.4 eV off on average, and up to 0.9 and 1.2; the surface energy is untested."}, "notes": ["The band edges are the crystal's own, and leave out the face's states in the gap.", "The cut breaks 10.6 Al–N (1.90 to 1.95 Å) and 3.5 Sc–N (2.01 Å) bonds per nm², for the two new faces together.", "The slab is bare and stoichiometric. A learned potential (PET-OMat) chose its cut and starting positions, from which r²SCAN relaxed it, with its middle held. A reconstruction may have been missed.", "The remaining notes are on the crystal's structure and ground state.", "The gap in r²SCAN is typically 20 to 30% too narrow, by our tests."], "values": {"surface_energy_J_per_m2": 1.87, "ionisation_energy_eV": 5.31, "electron_affinity_eV": 1.05, "ionisation_energy_hse06_eV": 5.87, "electron_affinity_hse06_eV": 0.84, "gap_at_face_eV": 3.1, "filled_surface_states_above_valence_top_eV": 0.3, "empty_surface_states_below_conduction_bottom_eV": 0.86, "tensile_surface_stress_averaged_over_directions_N_per_m": 0.0, "outer_atoms_move_out_from_slab_middle_A": {"Sc": 0.22, "N": {"least": -0.18, "greatest": 0.14}, "Al": {"least": -0.39, "greatest": -0.23}}}, "structure": {"cell": {"a": 11.564, "b": 3.205, "c": 5.596, "beta": 118.94}, "sites": [["Sc", "2a", 0, 0, 0], ["Al", "2a", 0.2402, 0, 0.8994], ["Al", "2a", 0.4946, 0, 0.4882], ["Al", "2a", 0.7479, 0, 0.4151], ["N", "2a", 0.052, 0, 0.6956], ["N", "2a", 0.3007, 0, 0.2941], ["N", "2a", 0.5628, 0, 0.2479], ["N", "2a", 0.7946, 0, 0.7943]], "relaxed_in": "r²SCAN", "starting_structure": "an ordered model of a disordered alloy, made by putting other elements into a structure from the Materials Project or the Crystallography Open Database and relaxing it with the learned potential PET-OMat", "slab": {"atoms": 88, "thickness_A": 17.6, "surface_cell": {"a": 5.6, "b": 10.12, "gamma": 90.0}}}, "ground_state": {"method": "r²SCAN", "program": "dft", "energy_above_hull_meV_per_atom": 157, "magnetic_order": "none"}, "run_times": {"this_property": ["The learned potential PET-OMat, first guess at the structure, which DFT may not use (8 atoms): 8 s on 4 vCPUs (Intel Xeon).", "The learned potential PET-OMat, screening and relaxations of candidate slabs, 4 runs (at most 128 atoms): from 41 s (1 face) to 5.8 min (14 faces) on 16 vCPUs, summing to 8.4 min.", "r²SCAN relaxation in a fixed cell (56 atoms, 6 k-points, cell with vacuum, 5 steps): 73 s on 4 vCPUs (Intel Xeon 6975P-C).", "r²SCAN relaxation in a fixed cell, 6 runs (cell with vacuum): from 12 s (24 atoms, 15 k-points, 5 steps) to 1.9 min (40 atoms, 84 k-points, 6 steps) on 16 vCPUs (AMD EPYC), summing to 3.7 min.", "r²SCAN single point, 7 runs: from 8 s (8 atoms, 140 k-points) to 43 s (56 atoms, 8 k-points, cell with vacuum) on 4 vCPUs, summing to 1.7 min.", "r²SCAN single point, 19 runs: from 10 s (24 atoms, 28 k-points, cell with vacuum) to 2.2 min (40 atoms, 170 k-points, cell with vacuum) on 16 vCPUs (AMD EPYC), summing to 13 min.", "r²SCAN single point with band energies, 2 runs (cell with vacuum): 44 s (48 atoms, 16 k-points, bands at 29 k-points) and 75 s (88 atoms, 8 k-points, bands at 22 k-points) on 16 vCPUs (AMD EPYC).", "r²SCAN single point with band energies, 2 runs (8 atoms, bands at 1 k-point): 5 s (72 k-points) and 5 s (80 k-points) on 4 vCPUs (Intel Xeon).", "HSE06 single point with band energies (8 atoms, 72 k-points, bands at 6 k-points): 11 s on 16 vCPUs (AMD EPYC).", "HSE06 single point, 3 runs (cell with vacuum): from 1.9 min (32 atoms, 6 k-points) to 8.4 min (56 atoms, 6 k-points) on 16 vCPUs (AMD EPYC), summing to 16 min.", "Together these used 12 vCPU-hours.", "These runs were for 6 cuts of its faces together."]}}